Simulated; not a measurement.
{"formula": "Mo2Se3S", "space_group": "P3m1", "property": "point defect", "of": {"defect": "Re on Mo's site", "site": ["Mo", "1b", "1/3", "2/3", 0.4902]}, "method": {"name": "HSE06 supercell at one k-point, with the atoms held where r²SCAN+rVV10 left them after a search in PBEsol, and corrected for its size", "program": "VASP 6.6.1, with our DFT code for the band gap and the permittivities, and pydefect 0.10.1 for the correction", "known_error": "Twenty donors' levels were 0.13 eV from measured ones on average, but the eight deeper than 0.1 eV were 0.3 off and the worst 1.2."}, "notes": ["Charges from +3 to −1 were calculated, in a supercell of 54 atoms whose images lie 9.8 Å apart. There, at one mean-value k-point, away from Γ, VASP relaxed 17 defect structures with PBEsol, and then, with r²SCAN+rVV10, the best at each charge that the defect held. A relaxation stops, often at its first step in the second functional, once it is predicted to gain under 4 meV more in the first or 8 meV in the second, and that gain is counted. One that runs out of steps may have up to 50 meV left. The size correction (after Kumagai and Oba) uses a static permittivity of 6.6 to 16.1 by axis. Of two sites it is on the one that is lowest at a charge of +3, by 0.62 eV in PBEsol. Its other charges were started only there, and on another site its levels may differ."], "caution": "Some of these results are doubtful; see the notes after them.", "structure": {"cell": {"a": 3.271, "c": 12.923}, "sites": [["Mo", "1a", 0, 0, 0], ["Mo", "1b", "1/3", "2/3", 0.4902], ["Se", "1a", 0, 0, 0.361], ["Se", "1a", 0, 0, 0.6193], ["Se", "1b", "1/3", "2/3", 0.8699], ["S", "1b", "1/3", "2/3", 0.117]], "relaxed_in": "r²SCAN+rVV10", "starting_structure": "a calculated one from the Open Quantum Materials Database"}, "values": {"stable_charges": null, "transition_levels": null}, "ground_state": {"method": "r²SCAN+rVV10", "program": "our DFT code", "energy_above_hull_meV_per_atom": 7, "magnetic_order": "none"}, "notes_on_the_results": {"notes": ["VASP then ran HSE06 on four of the defect's structures and on the perfect cell, with the atoms held. Those are the states that were stable in r²SCAN or might become so, and the hybrid hasn't tested any other charge. The valence-band top is the perfect cell's highest level, moved by r²SCAN's step from its k-point to the true top, and the gap of 1.2 eV is HSE06's by our DFT code.", "Its levels in HSE06 aren't settled, since not every run finished soundly.", "Counting from the valence-band top, the study from r²SCAN+rVV10's energies, in the same gap, has (+1/0) at 1.04 eV. That study's energy at a charge of 0 isn't plain r²SCAN's, whose self-interaction tends to spread a carrier. The trapped electron's energy is taken from its orbital, as calculated in the same structure without that carrier. Not all of that study's levels are settled.", "These further numbers aren't settled. HSE06 has only a state at a charge of −1, and so no level.", "The remaining notes are on the crystal's structure and ground state.", "At its size, the gap in r²SCAN+rVV10 is typically 20 to 40% too narrow, by our tests, and can be under half the real one."]}, "run_times": {"this_property": ["Our DFT code, r²SCAN single point, 2 runs (6 atoms): 4 s (98 k-points) and 7 s (432 k-points) on 4 vCPUs (AMD EPYC).", "Our DFT code, r²SCAN single point with band energies, 3 runs (6 atoms, 225 k-points): from 5 s (bands at 12 k-points) to 13 s (bands at 123 k-points) on 4 vCPUs (AMD EPYC), summing to 27 s.", "Our DFT code, HSE06 single point with band energies (6 atoms, 144 k-points, bands at 2 k-points): 42 s on 16 vCPUs (AMD EPYC).", "Our DFT code, HSE06 single point (6 atoms, 144 k-points): 31 s on 16 vCPUs (AMD EPYC).", "Our DFT code, r²SCAN DFPT Γ-point phonons, permittivity and Born charges with their ground state (6 atoms, 225 k-points, 225-point k-mesh for the density and further k-points of its own for the field's response): 28 s on 16 vCPUs (AMD EPYC).", "pydefect, finite-size charge corrections, 22 runs: 2 to 4 s each on 4 vCPUs (AMD EPYC), summing to 60 s.", "Its runs, timed or not, include those on the perfect crystal, and the semilocal search for the defect's structures."]}}